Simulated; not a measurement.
{"material": "amorphous Sc₂O₃ on Ge", "family": "amorphous oxides melted in DFT on cubic channels", "design": {"channel": "Ge", "host": "Sc", "guest": null, "share": 0.4, "nitrogen": 0}, "what": "one periodic stack of amorphous Sc₂O₃ and Ge(001), with two interfaces", "formula": "Sc52Ge88O94", "method": "A stack is periodic, with two abrupt interfaces on Ge(001), and has no native oxide, interlayer, hydrogen or fixed charge. The insulator has just enough extra anions to take the electrons of the faces' cut bonds. The insulator was first melted and quenched between the faces by the learned potential PET-MAD. It was melted again by Langevin dynamics in r²SCAN (420 eV, Γ point, steps of 3 fs, every mass set to 25 u), for 3.6 ps at 4500 K, and cooled over 8.1 ps. The channel was held as the potential had left it, and its outer three planes were freed below 1100 K. Then r²SCAN relaxed it for up to about eight steps at one k-point, with the channel's inner planes held, and lined up the two sides by the potentials at their atoms. The insulator's edges are medians over 6 cells of the glass alone, which PET-MAD quenched and r²SCAN relaxed. They are from PBE0 with 1/ε∞ of exact exchange, in one snapshot of PET-MAD's zero-point and 300 K vibrations. The channel's edges are HSE06's at r²SCAN's lattice, with the valence edge raised as spin–orbit coupling raises r²SCAN's. The code is our DFT code, but for the channel's lattice and spin–orbit shift and the glass's ε∞, which are VASP's.", "check_against_measurements": {"summary": "This method failed its check, on eight pairs whose measured values were already known, all by internal photoemission in one group. The insulator's conduction edge over the channel's valence edge was 0.46 eV off about its mean miss (root mean square), where 0.35 was asked. The same stacks gave about 0.6 without the DFT melt, and one value for every pair would give 0.22. The edge lay 0.4 eV too low on silicon, on average, with ZrO₂'s 0.9 eV too low, and 0.4 eV too high on Ge and GaAs. Barriers for holes weren't scored. The channel's gap, which the barrier for electrons subtracts, is unchecked, as are the density, the permittivity and the bonds.", "properties": {}}, "caveats": ["The channel's faces keep much of the shape that the potential gave them. In trials, about three quarters of silicon's bonds to the insulator outlasted the DFT melt, and a third of Ge's and GaAs's. A silica-rich glass may melt only in part, as half or more of a silica layer's bonds outlasted it too.", "A stack has a gap if r²SCAN gives it over 0.3 eV at its one k-point. The others are averaged in, and the mean is unsound if they are the majority.", "By our own rule, a cell is partly crystallised if its cations' strongest Bragg peak is over half a perfect crystal's. Glassy ones have 0.15 to 0.4 of it, and some lie between.", "The hybrid's gaps of these glasses can miss those of real films by about 2 eV either way. Silica's is 9.9 eV against a measured 8.9 (Afanas'ev and Stesmans, 2000)."], "this_stack": {"electron_barrier_ev": 3.019, "hole_barrier_ev": 2.14, "r2scan_gap_at_one_k_point_ev": 0.484}, "mean_of_all_stacks": {"electron_barrier_ev": 2.434, "hole_barrier_ev": 2.725, "percent_with_a_gap": 100.0}, "partly_crystallised": false, "strongest_bragg_peak_of_the_cations": 0.226, "mean_atom_of_the_channel_faces": {"bonds_to_insulator_anions": 1.875, "bonds_to_insulator_cations": 0.0, "bonds_along_the_face": 0.125, "share_with_under_four_bonds": 0.0}, "largest_force_left_ev_angstrom": 0.045, "without_the_dft_melt": {"electron_barrier_ev": 2.813, "hole_barrier_ev": 2.346}, "share_of_face_bonds_that_outlasted_the_dft_melt": 0.22, "share_of_insulator_bonds_that_outlasted_it": 0.11, "oxygen_oxygen_bonds": 0, "structure_from_learned_potential": {"lattice_angstrom": [[11.361, 0.0, 0.0], [0.0, 11.361, 0.0], [0.0, 0.0, 32.109]], "sites_fractional": [["Ge", 0.9931, 0.9854, 0.4378], ["Ge", 0.2427, 0.2804, 0.4479], ["Ge", 0.0282, 0.537, 0.4403], ["Ge", 0.2416, 0.7475, 0.4463], ["Ge", 0.5349, 0.0341, 0.4493], ["Ge", 0.7413, 0.2427, 0.4381], ["Ge", 0.4736, 0.4742, 0.4499], ["Ge", 0.775, 0.7925, 0.4486], ["Ge", 0.1254, 0.387, 0.3956], ["Ge", 0.3705, 0.1299, 0.4073], ["Ge", 0.1262, 0.8666, 0.3966], ["Ge", 0.3847, 0.6323, 0.4042], ["Ge", 0.6129, 0.3756, 0.3991], ["Ge", 0.8799, 0.1275, 0.3964], ["Ge", 0.632, 0.8894, 0.4008], ["Ge", 0.8695, 0.6387, 0.4026], ["Ge", 0.0028, 0.2548, 0.3538], ["Ge", 0.2528, 0.0021, 0.3574], ["Ge", 0.997, 0.7479, 0.3536], ["Ge", 0.2599, 0.5093, 0.355], ["Ge", 0.493, 0.2461, 0.3557], ["Ge", 0.7533, 0.0046, 0.3533], ["Ge", 0.5064, 0.7559, 0.3574], ["Ge", 0.748, 0.5024, 0.3574], ["Ge", 0.125, 0.125, 0.3096], ["Ge", 0.375, 0.375, 0.3096], ["Ge", 0.125, 0.625, 0.3096], ["Ge", 0.375, 0.875, 0.3096], ["Ge", 0.625, 0.125, 0.3096], ["Ge", 0.875, 0.375, 0.3096], ["Ge", 0.625, 0.625, 0.3096], ["Ge", 0.875, 0.875, 0.3096], ["Ge", 0.0, 0.0, 0.2654], ["Ge", 0.25, 0.25, 0.2654], ["Ge", 0.0, 0.5, 0.2654], ["Ge", 0.25, 0.75, 0.2654], ["Ge", 0.5, 0.0, 0.2654], ["Ge", 0.75, 0.25, 0.2654], ["Ge", 0.5, 0.5, 0.2654], ["Ge", 0.75, 0.75, 0.2654], ["Ge", 0.125, 0.375, 0.2211], ["Ge", 0.375, 0.125, 0.2211], ["Ge", 0.125, 0.875, 0.2211], ["Ge", 0.375, 0.625, 0.2211], ["Ge", 0.625, 0.375, 0.2211], ["Ge", 0.875, 0.125, 0.2211], ["Ge", 0.625, 0.875, 0.2211], ["Ge", 0.875, 0.625, 0.2211], ["Ge", 0.0, 0.25, 0.1769], ["Ge", 0.25, 0.0, 0.1769], ["Ge", 0.0, 0.75, 0.1769], ["Ge", 0.25, 0.5, 0.1769], ["Ge", 0.5, 0.25, 0.1769], ["Ge", 0.75, 0.0, 0.1769], ["Ge", 0.5, 0.75, 0.1769], ["Ge", 0.75, 0.5, 0.1769], ["Ge", 0.125, 0.125, 0.1327], ["Ge", 0.375, 0.375, 0.1327], ["Ge", 0.125, 0.625, 0.1327], ["Ge", 0.375, 0.875, 0.1327], ["Ge", 0.625, 0.125, 0.1327], ["Ge", 0.875, 0.375, 0.1327], ["Ge", 0.625, 0.625, 0.1327], ["Ge", 0.875, 0.875, 0.1327], ["Ge", 0.9975, 0.0037, 0.089], ["Ge", 0.2588, 0.2466, 0.0866], ["Ge", 0.0017, 0.4948, 0.0878], ["Ge", 0.2509, 0.7507, 0.088], ["Ge", 0.5019, 0.994, 0.0884], ["Ge", 0.7489, 0.2575, 0.0872], ["Ge", 0.5018, 0.4936, 0.086], ["Ge", 0.751, 0.7488, 0.0869], ["Ge", 0.1308, 0.3719, 0.0434], ["Ge", 0.3806, 0.1122, 0.0416], ["Ge", 0.1185, 0.8758, 0.0463], ["Ge", 0.3773, 0.6239, 0.0444], ["Ge", 0.6218, 0.3662, 0.0368], ["Ge", 0.8814, 0.137, 0.045], ["Ge", 0.6244, 0.8721, 0.0416], ["Ge", 0.8754, 0.6186, 0.0443], ["Ge", 0.0295, 0.231, 0.9969], ["Ge", 0.2377, 0.9925, 0.9947], ["Ge", 0.9954, 0.7496, 0.0009], ["Ge", 0.2225, 0.5319, 0.0015], ["Ge", 0.5533, 0.1797, 0.9984], ["Ge", 0.7269, 0.0378, 0.0067], ["Ge", 0.5124, 0.7269, 0.9963], ["Ge", 0.735, 0.5194, 0.9963], ["O", 0.3258, 0.1206, 0.5291], ["Sc", 0.0492, 0.8556, 0.5939], ["Sc", 0.3511, 0.4613, 0.7533], ["O", 0.8876, 0.8049, 0.8731], ["Sc", 0.6518, 0.8921, 0.5358], ["O", 0.1786, 0.4142, 0.7499], ["O", 0.3435, 0.0252, 0.6867], ["O", 0.4548, 0.1557, 0.8459], ["O", 0.0656, 0.2533, 0.8121], ["O", 0.9985, 0.2203, 0.64], ["O", 0.7708, 0.0256, 0.9546], ["O", 0.6041, 0.1531, 0.7211], ["O", 0.6503, 0.3424, 0.8457], ["Sc", 0.3542, 0.436, 0.6469], ["Sc", 0.2703, 0.1821, 0.6901], ["O", 0.8161, 0.3163, 0.5605], ["Sc", 0.1191, 0.9365, 0.8381], ["O", 0.64, 0.1455, 0.4647], ["Sc", 0.1494, 0.1055, 0.5267], ["Sc", 0.7818, 0.7067, 0.913], ["O", 0.1375, 0.6945, 0.5879], ["O", 0.2083, 0.2156, 0.9044], ["Sc", 0.72, 0.79, 0.7114], ["O", 0.6537, 0.9272, 0.7499], ["O", 0.8603, 0.5072, 0.6244], ["O", 0.6498, 0.5005, 0.5743], ["O", 0.8292, 0.1463, 0.7895], ["O", 0.5208, 0.3603, 0.6451], ["Sc", 0.5157, 0.7687, 0.8913], ["O", 0.9536, 0.426, 0.7075], ["Sc", 0.2717, 0.9788, 0.6286], ["O", 0.3651, 0.6306, 0.7733], ["O", 0.4312, 0.0155, 0.5975], ["O", 0.3245, 0.0663, 0.9555], ["O", 0.1881, 0.9543, 0.5668], ["O", 0.5477, 0.2928, 0.5578], ["O", 0.8827, 0.3131, 0.8777], ["Sc", 0.749, 0.0723, 0.7402], ["Sc", 0.7748, 0.2142, 0.8436], ["Sc", 0.0063, 0.149, 0.7665], ["O", 0.108, 0.4122, 0.8749], ["Sc", 0.3129, 0.7315, 0.6969], ["O", 0.8618, 0.5599, 0.8722], ["Sc", 0.753, 0.6416, 0.6002], ["O", 0.6372, 0.6684, 0.7428], ["Sc", 0.3868, 0.1804, 0.904], ["Sc", 0.9973, 0.0507, 0.6676], ["O", 0.3026, 0.5542, 0.6946], ["O", 0.3455, 0.8045, 0.6386], ["O", 0.0725, 0.0532, 0.477], ["O", 0.3242, 0.3501, 0.5849], ["O", 0.1305, 0.1097, 0.717], ["Sc", 0.2035, 0.7094, 0.9253], ["Sc", 0.1373, 0.4252, 0.8097], ["Sc", 0.0311, 0.5664, 0.6105], ["O", 0.2647, 0.5101, 0.9504], ["O", 0.7382, 0.0109, 0.5701], ["O", 0.3365, 0.4009, 0.4669], ["O", 0.0158, 0.0461, 0.8855], ["O", 0.0028, 0.4782, 0.4898], ["O", 0.5439, 0.1689, 0.943], ["Sc", 0.1155, 0.4919, 0.6997], ["Sc", 0.3976, 0.9771, 0.8312], ["O", 0.1317, 0.6623, 0.9902], ["O", 0.2531, 0.8692, 0.8033], ["O", 0.4374, 0.7558, 0.9504], ["Sc", 0.682, 0.3747, 0.6219], ["Sc", 0.1867, 0.476, 0.5144], ["O", 0.6332, 0.623, 0.8876], ["O", 0.7502, 0.0632, 0.8737], ["O", 0.6761, 0.8452, 0.9129], ["O", 0.4327, 0.8254, 0.7252], ["Sc", 0.6762, 0.3713, 0.527], ["O", 0.5183, 0.9679, 0.4991], ["O", 0.8039, 0.32, 0.4806], ["O", 0.658, 0.7978, 0.5884], ["O", 0.8987, 0.7556, 0.5986], ["O", 0.2437, 0.1632, 0.6274], ["O", 0.9051, 0.7908, 0.9593], ["O", 0.116, 0.6035, 0.815], ["Sc", 0.5596, 0.3204, 0.7089], ["Sc", 0.4983, 0.9943, 0.7222], ["Sc", 0.4756, 0.3217, 0.8287], ["O", 0.0651, 0.994, 0.7828], ["Sc", 0.4103, 0.1927, 0.5772], ["O", 0.7598, 0.2198, 0.6343], ["O", 0.1583, 0.2875, 0.4957], ["Sc", 0.7128, 0.4713, 0.8824], ["O", 0.8955, 0.1465, 0.7121], ["Sc", 0.8345, 0.5574, 0.6897], ["O", 0.1531, 0.6203, 0.4645], ["Sc", 0.9661, 0.4554, 0.9141], ["O", 0.4612, 0.7917, 0.8306], ["O", 0.0351, 0.631, 0.6697], ["O", 0.3201, 0.5639, 0.5354], ["O", 0.1876, 0.8849, 0.9542], ["O", 0.1559, 0.4295, 0.6432], ["Sc", 0.9569, 0.3328, 0.5231], ["O", 0.0541, 0.6118, 0.9145], ["O", 0.7936, 0.496, 0.9454], ["O", 0.4379, 0.8054, 0.5608], ["O", 0.7317, 0.682, 0.6586], ["O", 0.3864, 0.0335, 0.7689], ["Sc", 0.1289, 0.2931, 0.604], ["O", 0.024, 0.1947, 0.5571], ["Sc", 0.8738, 0.2926, 0.6782], ["O", 0.8769, 0.7012, 0.7266], ["O", 0.6398, 0.6394, 0.9818], ["O", 0.318, 0.6342, 0.8816], ["Sc", 0.7821, 0.8982, 0.6234], ["O", 0.7143, 0.7697, 0.4975], ["Sc", 0.6203, 0.0196, 0.9118], ["O", 0.5036, 0.3759, 0.766], ["Sc", 0.2736, 0.6987, 0.8236], ["O", 0.9985, 0.3125, 0.9527], ["Sc", 0.5085, 0.7351, 0.7719], ["O", 0.5469, 0.4771, 0.498], ["O", 0.2527, 0.0187, 0.8647], ["Sc", 0.3168, 0.6898, 0.5819], ["O", 0.0731, 0.433, 0.5639], ["O", 0.4231, 0.3508, 0.8913], ["Sc", 0.0533, 0.2403, 0.8741], ["Sc", 0.8681, 0.9557, 0.9041], ["O", 0.6289, 0.9106, 0.6627], ["O", 0.4127, 0.5679, 0.6106], ["Sc", 0.456, 0.4666, 0.5606], ["O", 0.7208, 0.4019, 0.687], ["O", 0.1707, 0.8033, 0.7229], ["Sc", 0.8518, 0.1502, 0.5882], ["O", 0.9323, 0.0001, 0.6104], ["O", 0.1096, 0.9111, 0.65], ["Sc", 0.0045, 0.671, 0.8584], ["Sc", 0.3601, 0.9364, 0.5313], ["Sc", 0.5096, 0.864, 0.6195], ["O", 0.367, 0.3238, 0.7013], ["O", 0.2826, 0.8367, 0.4874], ["Sc", 0.2864, 0.4555, 0.8899], ["O", 0.3118, 0.4205, 0.8212], ["O", 0.105, 0.0964, 0.9829], ["O", 0.4792, 0.9507, 0.8887], ["O", 0.8772, 0.9142, 0.686], ["Sc", 0.1728, 0.0446, 0.9191], ["Sc", 0.0056, 0.7852, 0.6986], ["O", 0.1407, 0.7868, 0.8706], ["O", 0.8913, 0.891, 0.4641], ["Sc", 0.2273, 0.9585, 0.7488]]}, "structure_after_r2scan_melt": {"lattice_angstrom": [[11.361, 0.0, 0.0], [0.0, 11.361, 0.0], [0.0, 0.0, 32.109]], "sites_fractional": [["Ge", 0.9679, 0.9714, 0.4396], ["Ge", 0.2539, 0.2818, 0.4498], ["Ge", 0.0291, 0.5227, 0.4481], ["Ge", 0.2411, 0.7427, 0.4467], ["Ge", 0.5232, 0.0205, 0.451], ["Ge", 0.7383, 0.2338, 0.4408], ["Ge", 0.4801, 0.4894, 0.4429], ["Ge", 0.7569, 0.7586, 0.4446], ["Ge", 0.1198, 0.3813, 0.3981], ["Ge", 0.3713, 0.1293, 0.4076], ["Ge", 0.1236, 0.8721, 0.3996], ["Ge", 0.3742, 0.6297, 0.3992], ["Ge", 0.625, 0.3796, 0.4006], ["Ge", 0.873, 0.1212, 0.3955], ["Ge", 0.6214, 0.8773, 0.4017], ["Ge", 0.8791, 0.6264, 0.4009], ["Ge", 0.9993, 0.2517, 0.3547], ["Ge", 0.2498, 0.0058, 0.3586], ["Ge", 0.0017, 0.7499, 0.3542], ["Ge", 0.2494, 0.4994, 0.3542], ["Ge", 0.4977, 0.2505, 0.3576], ["Ge", 0.7429, 0.9975, 0.3541], ["Ge", 0.4998, 0.7552, 0.356], ["Ge", 0.7525, 0.5033, 0.3566], ["Ge", 0.125, 0.125, 0.3096], ["Ge", 0.375, 0.375, 0.3096], ["Ge", 0.125, 0.625, 0.3096], ["Ge", 0.375, 0.875, 0.3096], ["Ge", 0.625, 0.125, 0.3096], ["Ge", 0.875, 0.375, 0.3096], ["Ge", 0.625, 0.625, 0.3096], ["Ge", 0.875, 0.875, 0.3096], ["Ge", 0.0, 0.0, 0.2654], ["Ge", 0.25, 0.25, 0.2654], ["Ge", 0.0, 0.5, 0.2654], ["Ge", 0.25, 0.75, 0.2654], ["Ge", 0.5, 0.0, 0.2654], ["Ge", 0.75, 0.25, 0.2654], ["Ge", 0.5, 0.5, 0.2654], ["Ge", 0.75, 0.75, 0.2654], ["Ge", 0.125, 0.375, 0.2211], ["Ge", 0.375, 0.125, 0.2211], ["Ge", 0.125, 0.875, 0.2211], ["Ge", 0.375, 0.625, 0.2211], ["Ge", 0.625, 0.375, 0.2211], ["Ge", 0.875, 0.125, 0.2211], ["Ge", 0.625, 0.875, 0.2211], ["Ge", 0.875, 0.625, 0.2211], ["Ge", 0.0, 0.25, 0.1769], ["Ge", 0.25, 0.0, 0.1769], ["Ge", 0.0, 0.75, 0.1769], ["Ge", 0.25, 0.5, 0.1769], ["Ge", 0.5, 0.25, 0.1769], ["Ge", 0.75, 0.0, 0.1769], ["Ge", 0.5, 0.75, 0.1769], ["Ge", 0.75, 0.5, 0.1769], ["Ge", 0.125, 0.125, 0.1327], ["Ge", 0.375, 0.375, 0.1327], ["Ge", 0.125, 0.625, 0.1327], ["Ge", 0.375, 0.875, 0.1327], ["Ge", 0.625, 0.125, 0.1327], ["Ge", 0.875, 0.375, 0.1327], ["Ge", 0.625, 0.625, 0.1327], ["Ge", 0.875, 0.875, 0.1327], ["Ge", 0.0039, 0.9931, 0.0879], ["Ge", 0.259, 0.2467, 0.0857], ["Ge", 0.9987, 0.4943, 0.0881], ["Ge", 0.2547, 0.7481, 0.0885], ["Ge", 0.5014, 0.9963, 0.0869], ["Ge", 0.7523, 0.2536, 0.0868], ["Ge", 0.5, 0.4932, 0.0865], ["Ge", 0.7511, 0.7517, 0.0884], ["Ge", 0.1286, 0.3747, 0.0432], ["Ge", 0.3846, 0.1191, 0.0404], ["Ge", 0.1328, 0.876, 0.0416], ["Ge", 0.3743, 0.6216, 0.0416], ["Ge", 0.6251, 0.3678, 0.04], ["Ge", 0.881, 0.122, 0.0433], ["Ge", 0.6263, 0.8694, 0.0422], ["Ge", 0.8714, 0.6181, 0.0462], ["Ge", 0.0262, 0.228, 0.9985], ["Ge", 0.2441, 0.0141, 0.9949], ["Ge", 0.0197, 0.7179, 0.005], ["Ge", 0.2328, 0.5108, 0.9965], ["Ge", 0.5607, 0.1882, 0.9976], ["Ge", 0.7209, 0.0324, 0.0055], ["Ge", 0.5247, 0.7212, 0.9971], ["Ge", 0.7413, 0.5078, 0.9974], ["O", 0.38, 0.376, 0.4565], ["Sc", 0.0459, 0.1297, 0.6002], ["Sc", 0.881, 0.3869, 0.901], ["O", 0.7719, 0.4926, 0.8641], ["Sc", 0.7581, 0.07, 0.6158], ["O", 0.1595, 0.6752, 0.7316], ["O", 0.8004, 0.889, 0.6301], ["O", 0.6369, 0.6191, 0.9777], ["O", 0.6983, 0.2864, 0.7972], ["O", 0.3727, 0.0611, 0.5699], ["O", 0.4883, 0.7458, 0.8634], ["O", 0.9189, 0.9096, 0.736], ["O", 0.9274, 0.6913, 0.7075], ["Sc", 0.3116, 0.1828, 0.6118], ["Sc", 0.0339, 0.7744, 0.7611], ["O", 0.7986, 0.2634, 0.4894], ["Sc", 0.7305, 0.0036, 0.7369], ["O", 0.4961, 0.999, 0.5043], ["Sc", 0.0958, 0.6575, 0.6726], ["Sc", 0.8398, 0.8549, 0.9179], ["O", 0.9299, 0.4388, 0.5749], ["O", 0.1404, 0.1253, 0.9785], ["Sc", 0.2825, 0.9461, 0.7993], ["O", 0.7328, 0.7347, 0.8923], ["O", 0.7924, 0.3605, 0.7093], ["O", 0.6415, 0.1232, 0.4579], ["O", 0.7124, 0.0981, 0.677], ["O", 0.4771, 0.6667, 0.723], ["Sc", 0.8598, 0.6416, 0.8522], ["O", 0.4882, 0.5327, 0.4953], ["Sc", 0.1409, 0.8766, 0.6113], ["O", 0.0118, 0.2964, 0.8654], ["O", 0.1025, 0.8646, 0.6742], ["O", 0.6637, 0.0099, 0.7956], ["O", 0.9997, 0.0478, 0.4847], ["O", 0.7498, 0.7155, 0.5689], ["O", 0.7597, 0.9998, 0.9529], ["Sc", 0.4887, 0.6694, 0.8041], ["Sc", 0.6481, 0.3975, 0.7534], ["Sc", 0.6481, 0.8956, 0.8426], ["O", 0.2745, 0.4379, 0.8568], ["Sc", 0.4063, 0.3284, 0.6912], ["O", 0.0936, 0.8939, 0.8003], ["Sc", 0.1064, 0.4092, 0.8334], ["O", 0.4054, 0.9227, 0.6808], ["Sc", 0.372, 0.3762, 0.9008], ["Sc", 0.5243, 0.0668, 0.6664], ["O", 0.5616, 0.0264, 0.8756], ["O", 0.0431, 0.4803, 0.6761], ["O", 0.9926, 0.4491, 0.4925], ["O", 0.5402, 0.7153, 0.6375], ["O", 0.5131, 0.2066, 0.6229], ["Sc", 0.3537, 0.834, 0.9042], ["Sc", 0.9871, 0.9583, 0.8491], ["Sc", 0.1962, 0.4386, 0.6266], ["O", 0.4812, 0.752, 0.9459], ["O", 0.7922, 0.9796, 0.5555], ["O", 0.3526, 0.1573, 0.6768], ["O", 0.2801, 0.2125, 0.8999], ["O", 0.9104, 0.1449, 0.6364], ["O", 0.3911, 0.0903, 0.8047], ["Sc", 0.1096, 0.3538, 0.7372], ["Sc", 0.1062, 0.1857, 0.9078], ["O", 0.1154, 0.6105, 0.9791], ["O", 0.9823, 0.1034, 0.8116], ["O", 0.3503, 0.361, 0.6298], ["Sc", 0.8652, 0.2089, 0.6941], ["Sc", 0.8861, 0.8433, 0.576], ["O", 0.7617, 0.2604, 0.8803], ["O", 0.5676, 0.195, 0.9437], ["O", 0.2247, 0.726, 0.9052], ["O", 0.3476, 0.5638, 0.787], ["Sc", 0.8632, 0.1012, 0.5197], ["O", 0.2089, 0.4677, 0.5644], ["O", 0.4522, 0.534, 0.5751], ["O", 0.5893, 0.9938, 0.609], ["O", 0.9587, 0.216, 0.5503], ["O", 0.1908, 0.0446, 0.628], ["O", 0.7977, 0.9672, 0.8714], ["O", 0.527, 0.4797, 0.8966], ["Sc", 0.5205, 0.3867, 0.6052], ["Sc", 0.8787, 0.2458, 0.8058], ["Sc", 0.2536, 0.0104, 0.6888], ["O", 0.6789, 0.8334, 0.7171], ["Sc", 0.532, 0.133, 0.5639], ["O", 0.0218, 0.9585, 0.5775], ["O", 0.0452, 0.2048, 0.7152], ["Sc", 0.6307, 0.386, 0.8524], ["O", 0.1532, 0.2702, 0.5998], ["Sc", 0.5803, 0.6446, 0.9062], ["O", 0.1362, 0.6319, 0.4632], ["Sc", 0.0291, 0.0517, 0.7557], ["O", 0.4701, 0.2851, 0.8497], ["O", 0.4048, 0.8311, 0.7807], ["O", 0.5072, 0.7696, 0.5585], ["O", 0.3041, 0.9569, 0.8623], ["O", 0.9892, 0.7348, 0.6184], ["Sc", 0.6321, 0.825, 0.6019], ["O", 0.0012, 0.5422, 0.8747], ["O", 0.5608, 0.4891, 0.8044], ["O", 0.7655, 0.5704, 0.6509], ["O", 0.2028, 0.0192, 0.7464], ["O", 0.2716, 0.4241, 0.7084], ["Sc", 0.8039, 0.337, 0.5487], ["O", 0.8624, 0.8661, 0.4621], ["Sc", 0.8652, 0.5157, 0.6975], ["O", 0.9108, 0.6968, 0.7944], ["O", 0.8162, 0.4597, 0.9552], ["O", 0.3004, 0.4423, 0.956], ["Sc", 0.0762, 0.3664, 0.5428], ["O", 0.6846, 0.6835, 0.4835], ["Sc", 0.3975, 0.1093, 0.8669], ["O", 0.5398, 0.4421, 0.6699], ["Sc", 0.3143, 0.5929, 0.729], ["O", 0.9542, 0.7651, 0.9574], ["Sc", 0.6034, 0.5997, 0.6822], ["O", 0.2984, 0.8139, 0.4896], ["O", 0.213, 0.3375, 0.7869], ["Sc", 0.826, 0.5696, 0.5947], ["O", 0.2854, 0.8077, 0.5851], ["O", 0.3191, 0.9487, 0.9547], ["Sc", 0.3754, 0.3944, 0.8054], ["Sc", 0.6944, 0.1085, 0.9032], ["O", 0.4552, 0.2967, 0.5525], ["O", 0.4931, 0.3048, 0.7485], ["Sc", 0.3882, 0.6759, 0.6055], ["O", 0.961, 0.785, 0.877], ["O", 0.2531, 0.6114, 0.6448], ["Sc", 0.3589, 0.424, 0.5301], ["O", 0.7177, 0.5656, 0.7337], ["O", 0.7143, 0.1986, 0.5703], ["Sc", 0.7661, 0.7205, 0.7562], ["Sc", 0.3808, 0.8906, 0.5391], ["Sc", 0.6001, 0.6229, 0.5368], ["O", 0.5494, 0.0442, 0.73], ["O", 0.2131, 0.3006, 0.5023], ["Sc", 0.5422, 0.1444, 0.7826], ["O", 0.6584, 0.7478, 0.8022], ["O", 0.9839, 0.3795, 0.7839], ["O", 0.0425, 0.0322, 0.8976], ["O", 0.9879, 0.2755, 0.9488], ["Sc", 0.0712, 0.6756, 0.9112], ["Sc", 0.4979, 0.8534, 0.7276], ["O", 0.8488, 0.1369, 0.7496], ["O", 0.6895, 0.4738, 0.5665], ["Sc", 0.9198, 0.8427, 0.6744]]}, "structure_after_r2scan": {"lattice_angstrom": [[11.361, 0.0, 0.0], [0.0, 11.361, 0.0], [0.0, 0.0, 32.109]], "sites_fractional": [["Ge", 0.9598, 0.973, 0.4417], ["Ge", 0.2529, 0.2854, 0.4519], ["Ge", 0.0325, 0.5275, 0.4488], ["Ge", 0.2377, 0.7492, 0.4468], ["Ge", 0.5304, 0.0268, 0.4529], ["Ge", 0.7393, 0.2406, 0.4405], ["Ge", 0.4783, 0.4972, 0.4437], ["Ge", 0.7568, 0.7541, 0.4448], ["Ge", 0.1232, 0.3818, 0.3989], ["Ge", 0.3724, 0.1299, 0.4076], ["Ge", 0.1196, 0.8767, 0.4008], ["Ge", 0.3706, 0.6355, 0.3991], ["Ge", 0.6215, 0.3824, 0.4006], ["Ge", 0.8714, 0.124, 0.3953], ["Ge", 0.6206, 0.8769, 0.4017], ["Ge", 0.8807, 0.6241, 0.4009], ["Ge", 0.0016, 0.2511, 0.3548], ["Ge", 0.251, 0.0034, 0.3582], ["Ge", 0.0007, 0.7497, 0.3553], ["Ge", 0.2518, 0.5024, 0.3552], ["Ge", 0.4961, 0.2499, 0.3577], ["Ge", 0.7445, 0.9977, 0.3544], ["Ge", 0.5004, 0.7531, 0.3552], ["Ge", 0.7531, 0.5011, 0.356], ["Ge", 0.125, 0.125, 0.3096], ["Ge", 0.375, 0.375, 0.3096], ["Ge", 0.125, 0.625, 0.3096], ["Ge", 0.375, 0.875, 0.3096], ["Ge", 0.625, 0.125, 0.3096], ["Ge", 0.875, 0.375, 0.3096], ["Ge", 0.625, 0.625, 0.3096], ["Ge", 0.875, 0.875, 0.3096], ["Ge", 0.0, 0.0, 0.2654], ["Ge", 0.25, 0.25, 0.2654], ["Ge", 0.0, 0.5, 0.2654], ["Ge", 0.25, 0.75, 0.2654], ["Ge", 0.5, 0.0, 0.2654], ["Ge", 0.75, 0.25, 0.2654], ["Ge", 0.5, 0.5, 0.2654], ["Ge", 0.75, 0.75, 0.2654], ["Ge", 0.125, 0.375, 0.2211], ["Ge", 0.375, 0.125, 0.2211], ["Ge", 0.125, 0.875, 0.2211], ["Ge", 0.375, 0.625, 0.2211], ["Ge", 0.625, 0.375, 0.2211], ["Ge", 0.875, 0.125, 0.2211], ["Ge", 0.625, 0.875, 0.2211], ["Ge", 0.875, 0.625, 0.2211], ["Ge", 0.0, 0.25, 0.1769], ["Ge", 0.25, 0.0, 0.1769], ["Ge", 0.0, 0.75, 0.1769], ["Ge", 0.25, 0.5, 0.1769], ["Ge", 0.5, 0.25, 0.1769], ["Ge", 0.75, 0.0, 0.1769], ["Ge", 0.5, 0.75, 0.1769], ["Ge", 0.75, 0.5, 0.1769], ["Ge", 0.125, 0.125, 0.1327], ["Ge", 0.375, 0.375, 0.1327], ["Ge", 0.125, 0.625, 0.1327], ["Ge", 0.375, 0.875, 0.1327], ["Ge", 0.625, 0.125, 0.1327], ["Ge", 0.875, 0.375, 0.1327], ["Ge", 0.625, 0.625, 0.1327], ["Ge", 0.875, 0.875, 0.1327], ["Ge", 0.0025, 0.996, 0.0875], ["Ge", 0.2562, 0.2491, 0.086], ["Ge", 0.001, 0.4946, 0.0885], ["Ge", 0.2538, 0.7503, 0.0871], ["Ge", 0.4974, 0.9972, 0.0871], ["Ge", 0.7541, 0.2517, 0.0873], ["Ge", 0.5007, 0.4937, 0.0858], ["Ge", 0.7515, 0.7491, 0.0883], ["Ge", 0.1265, 0.3738, 0.0424], ["Ge", 0.3835, 0.1257, 0.0388], ["Ge", 0.1314, 0.8766, 0.0417], ["Ge", 0.3732, 0.6201, 0.0414], ["Ge", 0.6268, 0.367, 0.0391], ["Ge", 0.8783, 0.1219, 0.0431], ["Ge", 0.6249, 0.8706, 0.0429], ["Ge", 0.8718, 0.6167, 0.0455], ["Ge", 0.022, 0.2291, 0.9981], ["Ge", 0.2408, 0.0163, 0.995], ["Ge", 0.0166, 0.7241, 0.0049], ["Ge", 0.23, 0.5138, 0.9961], ["Ge", 0.5617, 0.1923, 0.9966], ["Ge", 0.7154, 0.0326, 0.0045], ["Ge", 0.5208, 0.7232, 0.998], ["Ge", 0.739, 0.5121, 0.9966], ["O", 0.371, 0.3886, 0.4588], ["Sc", 0.0352, 0.1374, 0.5997], ["Sc", 0.8775, 0.3878, 0.9005], ["O", 0.7713, 0.4894, 0.8614], ["Sc", 0.7522, 0.0745, 0.6143], ["O", 0.1444, 0.6838, 0.7308], ["O", 0.7906, 0.895, 0.6287], ["O", 0.6325, 0.621, 0.9779], ["O", 0.6817, 0.2927, 0.7965], ["O", 0.3654, 0.0682, 0.5706], ["O", 0.4809, 0.7469, 0.8642], ["O", 0.9099, 0.9227, 0.735], ["O", 0.9096, 0.6972, 0.709], ["Sc", 0.3066, 0.1923, 0.6118], ["Sc", 0.0199, 0.7807, 0.7611], ["O", 0.7943, 0.2815, 0.489], ["Sc", 0.7205, 0.0149, 0.7373], ["O", 0.4967, 0.0113, 0.5053], ["Sc", 0.075, 0.6628, 0.6721], ["Sc", 0.8308, 0.8529, 0.9179], ["O", 0.9252, 0.4482, 0.5758], ["O", 0.1346, 0.1281, 0.9781], ["Sc", 0.272, 0.9534, 0.7992], ["O", 0.725, 0.7338, 0.8915], ["O", 0.7757, 0.3645, 0.7105], ["O", 0.6588, 0.1158, 0.46], ["O", 0.7089, 0.1019, 0.6771], ["O", 0.4647, 0.681, 0.7197], ["Sc", 0.8553, 0.6431, 0.8531], ["O", 0.487, 0.5409, 0.4957], ["Sc", 0.1436, 0.889, 0.6136], ["O", 0.0116, 0.3006, 0.8671], ["O", 0.075, 0.853, 0.6701], ["O", 0.6538, 0.0188, 0.7963], ["O", 0.9808, 0.0571, 0.4854], ["O", 0.7409, 0.7212, 0.5697], ["O", 0.7507, 0.9975, 0.9519], ["Sc", 0.4721, 0.6769, 0.8049], ["Sc", 0.6315, 0.411, 0.7546], ["Sc", 0.6336, 0.9018, 0.8419], ["O", 0.2658, 0.443, 0.8559], ["Sc", 0.396, 0.342, 0.6916], ["O", 0.0844, 0.8962, 0.8017], ["Sc", 0.0968, 0.4173, 0.8336], ["O", 0.3994, 0.9357, 0.6814], ["Sc", 0.3634, 0.3802, 0.9], ["Sc", 0.5212, 0.0796, 0.6664], ["O", 0.551, 0.0301, 0.8765], ["O", 0.0228, 0.4876, 0.6793], ["O", 0.9925, 0.4563, 0.4933], ["O", 0.528, 0.7224, 0.6363], ["O", 0.5157, 0.2183, 0.6228], ["Sc", 0.3467, 0.8382, 0.904], ["Sc", 0.9756, 0.9609, 0.8493], ["Sc", 0.1928, 0.4474, 0.6279], ["O", 0.4751, 0.7561, 0.9473], ["O", 0.7876, 0.9844, 0.5548], ["O", 0.3524, 0.1705, 0.6764], ["O", 0.2754, 0.2164, 0.8999], ["O", 0.9017, 0.1527, 0.6362], ["O", 0.3816, 0.0987, 0.8037], ["Sc", 0.0936, 0.3668, 0.7359], ["Sc", 0.1002, 0.1845, 0.9083], ["O", 0.1149, 0.6177, 0.9786], ["O", 0.9682, 0.109, 0.8136], ["O", 0.345, 0.369, 0.6286], ["Sc", 0.8551, 0.2177, 0.6944], ["Sc", 0.8799, 0.8485, 0.5762], ["O", 0.7616, 0.2575, 0.8768], ["O", 0.5704, 0.2022, 0.9425], ["O", 0.2206, 0.7296, 0.9009], ["O", 0.3372, 0.5719, 0.7834], ["Sc", 0.8445, 0.1141, 0.5198], ["O", 0.2047, 0.4781, 0.5645], ["O", 0.4459, 0.5435, 0.5749], ["O", 0.581, 0.0034, 0.6089], ["O", 0.9526, 0.2226, 0.5503], ["O", 0.1831, 0.0567, 0.6315], ["O", 0.7872, 0.9666, 0.8704], ["O", 0.521, 0.483, 0.8964], ["Sc", 0.5193, 0.3969, 0.6056], ["Sc", 0.8622, 0.251, 0.8079], ["Sc", 0.2532, 0.0296, 0.6903], ["O", 0.677, 0.8446, 0.7152], ["Sc", 0.5267, 0.1419, 0.5633], ["O", 0.0201, 0.9591, 0.5802], ["O", 0.034, 0.2138, 0.7155], ["Sc", 0.6209, 0.391, 0.8522], ["O", 0.1439, 0.2791, 0.6009], ["Sc", 0.5711, 0.6478, 0.9066], ["O", 0.142, 0.6329, 0.4641], ["Sc", 0.0138, 0.0667, 0.7563], ["O", 0.4635, 0.2881, 0.8478], ["O", 0.3905, 0.8357, 0.7791], ["O", 0.5026, 0.7797, 0.5565], ["O", 0.3013, 0.96, 0.8614], ["O", 0.9579, 0.7157, 0.616], ["Sc", 0.6221, 0.8319, 0.6017], ["O", 0.9986, 0.5453, 0.8759], ["O", 0.5507, 0.4976, 0.8048], ["O", 0.7539, 0.574, 0.6515], ["O", 0.1895, 0.0265, 0.7459], ["O", 0.2552, 0.4373, 0.7046], ["Sc", 0.7958, 0.3512, 0.5495], ["O", 0.8617, 0.8616, 0.4622], ["Sc", 0.8491, 0.519, 0.6987], ["O", 0.8907, 0.7053, 0.7953], ["O", 0.8094, 0.4652, 0.9525], ["O", 0.2908, 0.448, 0.9534], ["Sc", 0.0707, 0.3726, 0.5438], ["O", 0.6879, 0.6778, 0.4838], ["Sc", 0.3901, 0.1145, 0.8667], ["O", 0.5258, 0.4542, 0.6702], ["Sc", 0.3009, 0.606, 0.7258], ["O", 0.9516, 0.7707, 0.9583], ["Sc", 0.5912, 0.6126, 0.6806], ["O", 0.3023, 0.8267, 0.487], ["O", 0.2006, 0.3541, 0.7844], ["Sc", 0.833, 0.5862, 0.5979], ["O", 0.2793, 0.8189, 0.5833], ["O", 0.3067, 0.9518, 0.9531], ["Sc", 0.3635, 0.4034, 0.8033], ["Sc", 0.6895, 0.1102, 0.9025], ["O", 0.452, 0.3072, 0.5523], ["O", 0.4761, 0.3178, 0.7495], ["Sc", 0.3768, 0.6847, 0.6051], ["O", 0.9535, 0.7869, 0.8778], ["O", 0.2362, 0.6241, 0.6444], ["Sc", 0.3542, 0.4359, 0.5307], ["O", 0.6989, 0.5754, 0.7336], ["O", 0.7099, 0.2013, 0.5664], ["Sc", 0.751, 0.7288, 0.7562], ["Sc", 0.3774, 0.9012, 0.5389], ["Sc", 0.5989, 0.6265, 0.5374], ["O", 0.5419, 0.0573, 0.7298], ["O", 0.2085, 0.3029, 0.5035], ["Sc", 0.5325, 0.1574, 0.7833], ["O", 0.6315, 0.7634, 0.7984], ["O", 0.969, 0.384, 0.7843], ["O", 0.0342, 0.0325, 0.8982], ["O", 0.9823, 0.2777, 0.9485], ["Sc", 0.0676, 0.6811, 0.9117], ["Sc", 0.4899, 0.8606, 0.7281], ["O", 0.8366, 0.1461, 0.7506], ["O", 0.6813, 0.4791, 0.5676], ["Sc", 0.8947, 0.8472, 0.6767]]}, "definitions": "The barrier for holes is the channel's valence edge less the insulator's, and that for electrons is the insulator's conduction edge less the channel's. By our own rule, the glass's valence edge passes over one filled level for every 20 anions, which in oxides usually puts it 0.2 to 0.7 eV under the highest, and with nitrogen can put it further. Its conduction edge passes over up to as many empty levels that are spread over fewer than ten atoms.", "run_times": ["r²SCAN and HSE06 on the channel's crystal in our DFT code (8 atoms): 44 s on 16 vCPUs (Intel Xeon).", "melt, quench and vibrations of the glass with PET-MAD, 6 runs (105 atoms): 959 to 2,937 s each on 4 vCPUs (AMD EPYC, Intel Xeon).", "r²SCAN relaxation of the glass in our DFT code, 6 runs (105 atoms): 75 to 466 s each on 16 vCPUs (AMD EPYC, Intel Xeon).", "levels of the glass in our DFT code, once with HSE06 and twice with dielectric-dependent PBE0, 6 runs (105 atoms): 253 to 497 s each on 16 vCPUs (AMD EPYC).", "melt and quench of the insulator on the channel with PET-MAD, 4 runs (234 atoms): 1,037 to 1,738 s each on 16 vCPUs (AMD EPYC).", "r²SCAN dynamics of the stack in our DFT code, 156 runs (234 atoms): 823 to 4,262 s each on 16 vCPUs (AMD EPYC, Intel Xeon).", "r²SCAN relaxation of the stack in our DFT code, 8 runs (234 atoms): 286 to 399 s each on 16 vCPUs (AMD EPYC, Intel Xeon)."]}